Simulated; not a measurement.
{"property": "capture of carriers at a defect's level", "host": "wurtzite ZnO", "formula": "ZnO", "space_group": "P6_3mc", "defect": "Ni on a site of Zn", "symbol": "Ni_Zn", "level": "(+1/0)", "series": ["Capture at the levels of Ni_Zn in wurtzite ZnO", "Capture at the (+1/0) level of Ni_Zn in wurtzite ZnO, alone and with a neighbouring defect", "Capture at the (+1/0) level of defects on a site of Zn in wurtzite ZnO", "Capture at the (+1/0) level of Ni on a cation's site, in several hosts"], "method": "Every value is calculated by DFT, and not measured, in our plane-wave PAW DFT code. Each is under its method's name: the screened hybrid HSE06; DD-r²SCAN, which is r²SCAN with a share of 1/ε∞ = 0.229 of unscreened exact exchange; the middle-range hybrid HISS; or plain r²SCAN, whose gap is too narrow. The cell has 140 sites, on r²SCAN's lattice, with one mean-value k-point and smooth cutoffs centred on 510 eV (HSE06 and HISS) and 540 eV (DD-r²SCAN and r²SCAN). Each charge's start came from a search of many sites, shapes and spins in r²SCAN and HSE06. HSE06 relaxed those starts. To find two states that a downhill path joins, one charge's structure is then given the other charge and relaxed. Each method relaxed both states at those spins, and followed each along the line through the minima, with closed shells kept unpolarised. Lower electronic states were searched for at both minima's structures, and not at the other points. The points take a looser SCF tolerance than the default, which moved a test's energy by under 0.2 meV. Where the carrier leaves its orbital on the defect, the difference of the two curves is extended as a straight line. Levels have Kumagai and Oba's correction (Phys. Rev. B 89, 195205), and count from that method's own band edges. The ions beyond the cell are added, as a second vibration that a point charge displaces, to the relaxation energies, Huang–Rhys factors, light, barriers and cross-sections. Cross-sections follow Alkauskas, Yan and Van de Walle (Phys. Rev. B 90, 075202), on each method's anharmonic curves. All take HSE06's electron–phonon coupling with the bands within 26 meV of the edge, uncorrected for the cell's charge, and a point charge's Sommerfeld factor at HSE06's harmonic mean mass. That analysis is by our own code. There is no spin–orbit coupling, dispersion term, vibrational entropy or narrowing of the gap by vibrations.", "lab_check": {"result": "This kind missed most of the marks that were set before it was compared with measurements. Only its levels passed. The figures are HSE06's, mostly for Si, Ge and GaN, and no gate oxide or silicon nitride was checked.", "levels": "Passed in HSE06 and DD-r²SCAN, and missed in the other two. 55 of 57 were found, and missed by 0.13 eV on average (10% of the gap), and by up to 0.67. DD-r²SCAN's missed by 0.13, HISS's by 0.18 and r²SCAN's by 0.28. Differences within a host missed by 0.14 eV, which is 90% of their mean size, though those over 0.2 eV had the right sign in 93% of pairs. The only three in oxides (Ga₂O₃ and ZnO) were all about 0.4 eV too shallow (34 to 71% of their depth). HSE06's gaps of GaN and AlN are 8% too narrow, and the other hybrids' 5 to 16% too wide. Oxides' gaps may be further off.", "relaxation_energies": "Missed. 20 were too large by 0.17 eV on average (53% of the measured mean), as an offset and not a factor, and the other hybrids' were larger still. In GaN about 0.07 eV of that comes from how the measured ones are defined. Changes within a host were good to 28%, and those over 0.1 eV had the right sign in 96% of pairs. Ten phonon energies were 37% too low, largely as they leave out the ions beyond the cell.", "light": "Missed. All 16 energies were too low, by 0.45 eV on average (17%; DD-r²SCAN's missed by 12% and HISS's by 11%) and by up to 1.3 in ZnO, though changes over 0.2 eV within a host all had the right sign. Ten widths in GaN were within 11% on average, but their order was unreliable.", "cross_sections": "Missed badly. 30 of 44 got a value. The 16 that release under three times their relaxation energy were off by a median factor of 10, and by up to 10⁵. The other 14 were off by a median factor of about 6,000, and by up to 10¹⁰ or more, nearly all too low, as were all 7 at attractive centres.", "barriers": "Missed. The cross-sections' own had a value for only 11, which missed by 0.02 eV on average, or as much as their size. Of the 16 classical barriers on the curves, 8 were under 0.1 eV, and the rest were 0.12 to 2.3 eV. So a high barrier or a small cross-section here doesn't show that the real capture is slow."}, "known_error": "A random sample, of 69 levels of 25 defects, was repeated in HSE06 in a cell about twice as large, at one k-point. In gaps over 2 eV the levels moved by 0.3% of the gap on average, the relaxation energies by 1.5% of their mean and the barriers by 5% of theirs. In narrower gaps those were 1.3%, 7% and 27%, the last mostly in a few cases. Cross-sections typically moved under twofold, but at worst by over 10⁵ (in Ge). By the later, fuller set of those repeats, about one in nine distances between the minima, and one in seven Huang–Rhys factors, moved by 10% or more. Searching 26 crossings in all coordinates changed their barriers by about 20% of their mean, and lowered 5 by over 0.1 eV. In a small cell, VASP's HSE06 repeated 172 sums of the two relaxation energies to 0.3% of their mean in the wider gaps, and to 0.5% in the narrower. In one more it ended in another electronic state, and was 55% higher. A barrier that rests on an extended curve is rough. Searching 47 defects again, with three times the random moves, found a state that was over 0.1 eV lower at 5 of their 154 stable charges (3%), all in oxides.", "definitions": "Q is the mass-weighted distance along the straight line from the higher charge's minimum (x = 0) to the lower's (x = 1). A charge's relaxation energy is its energy at the other's structure above its own minimum. Its phonon energy is from the cell's curvature along Q about that minimum, and its Huang–Rhys factor counts the phonons in its relaxation. A barrier on the curves is the least classical energy at which the two states meet, with the carrier at its band's edge. Tunnelling or a crossing off the line can make a real activation energy far lower, and a repulsive centre's field adds to it. Marcus's is (released − λ)²/4λ, for the mean relaxation energy λ, where the two are within twofold. A capture is inverted if it releases more than the final charge's relaxation energy. Light's energies are vertical ones, between the level and that band's edge. They're given where they lie in the gap and both charges keep the carrier on the defect, and don't show that it glows. A width is at half height, for a Gaussian. It takes one vibration along the line for all those in the cell, and so is narrower than they would give wherever soft and stiff ones both take part. A cross-section is for direct capture by many phonons alone, into one final structure, and is the coefficient over √(3kT/m), with the density-of-states mass. It leaves out capture through excited or hydrogen-like states, other vibrations, Auger capture and light, so a real one can be far larger. The carrier is taken to be in its band, though many oxides trap holes by themselves. A host's atom between the sites, with an empty site beside it, has sometimes just swung aside by about 1 Å, with its bonds whole. A small v is a vacancy.", "notes_with_values_in_HSE06_unless_they_name_another_method": ["Some of these results are doubtful; see the notes after them."], "band_gap_eV": {"HSE06": 2.54, "DD-r²SCAN": 3.35, "HISS": 3.46, "r²SCAN": 1.26}, "level_above_valence_band_eV": {"HSE06": 1.03, "DD-r²SCAN": 1.28, "HISS": 1.14, "r²SCAN": 0.55}, "distance_between_the_minima_u½Å": {"HSE06": 1.55, "DD-r²SCAN": 1.57, "HISS": 1.52, "r²SCAN": 1.61}, "longest_move_of_an_atom_Å": {"HSE06": 0.18, "DD-r²SCAN": 0.18, "HISS": 0.18, "r²SCAN": 0.18}, "part_of_each_relaxation_energy_from_ions_beyond_the_cell_eV": 0.21, "states": [{"charge": 1, "net_spin_μB": 3, "structure_in_HSE06": "One Ni lies on a 4-fold site of Zn, with 4 O at 1.86 to 1.87 Å.", "relaxation_energy_eV": {"HSE06": 0.88, "DD-r²SCAN": 0.96, "HISS": 1.02, "r²SCAN": 0.64}, "phonon_energy_meV": {"HSE06": 51, "DD-r²SCAN": 54, "HISS": 57, "r²SCAN": 40}, "Huang_Rhys_factor": {"HSE06": 16.0, "DD-r²SCAN": 17.0, "HISS": 17.0, "r²SCAN": 14.0}}, {"charge": 0, "net_spin_μB": 2, "structure_in_HSE06": "One Ni lies on a 4-fold site of Zn, with 4 O at 1.96 to 1.99 Å.", "relaxation_energy_eV": {"HSE06": 0.93, "DD-r²SCAN": 1.01, "HISS": 1.07, "r²SCAN": 0.68}, "phonon_energy_meV": {"HSE06": 49, "DD-r²SCAN": 50, "HISS": 53, "r²SCAN": 40}, "Huang_Rhys_factor": {"HSE06": 18.0, "DD-r²SCAN": 19.0, "HISS": 19.0, "r²SCAN": 15.0}}], "electron_capture": {"reaction": "Ni_Zn(+1) + e⁻ → Ni_Zn(0)", "centre": "attractive", "energy_released_eV": {"HSE06": 1.51, "DD-r²SCAN": 2.07, "HISS": 2.32, "r²SCAN": 0.71}, "barrier_rests_on_an_extended_curve_in": "HSE06, DD-r²SCAN, HISS and r²SCAN", "barrier_on_the_curves_eV": {"HSE06": 0.09, "r²SCAN": 0.0}, "Marcus's_barrier_eV": {"HSE06": 0.1, "DD-r²SCAN": 0.29, "HISS": 0.39, "r²SCAN": 0.0}, "emitted_light_eV": {"HSE06": 0.58, "DD-r²SCAN": 1.05, "HISS": 1.25}, "its_width_at_0_K_eV": {"DD-r²SCAN": 0.57, "HISS": 0.6}, "absorbed_light_that_frees_the_carrier_eV": {"HSE06": 2.4, "DD-r²SCAN": 3.03, "HISS": 3.34}, "doubts_on_the_cross_section": "An attractive centre often captures much faster through its hydrogen-like states.", "direct_multiphonon_cross_section_at_300_K_cm²": {"HSE06": 3.4e-18, "DD-r²SCAN": 7.4e-20, "HISS": 1.1e-20, "r²SCAN": 3.1e-17}, "its_range_among_the_hybrids_in_decades": 2.5, "in_HSE06": {"coupling_eV_per_u½Å": 0.001, "coupling_taken_at": "Ni_Zn(0)", "Sommerfeld_factor_at_300_K": 8.9, "coefficient_at_300_K_cm³_per_s": 8e-11, "cross_section_cm²": {"150 K": 4.7e-18, "450 K": 3.2e-18}, "its_activation_energy_near_300_K_eV": -0.01}}, "hole_capture": {"reaction": "Ni_Zn(0) + h⁺ → Ni_Zn(+1)", "centre": "neutral", "energy_released_eV": {"HSE06": 1.03, "DD-r²SCAN": 1.28, "HISS": 1.14, "r²SCAN": 0.55}, "barrier_rests_on_an_extended_curve_in": "HSE06 and DD-r²SCAN", "barrier_on_the_curves_eV": {"HSE06": 0.01, "DD-r²SCAN": 0.03, "HISS": 0.0, "r²SCAN": 0.0}, "Marcus's_barrier_eV": {"HSE06": 0.0, "DD-r²SCAN": 0.02, "HISS": 0.0, "r²SCAN": 0.0}, "emitted_light_eV": {"HSE06": 0.15, "DD-r²SCAN": 0.32, "HISS": 0.12}, "absorbed_light_that_frees_the_carrier_eV": {"HSE06": 1.96, "DD-r²SCAN": 2.3, "HISS": 2.21, "r²SCAN": 1.23}, "doubts_on_the_cross_section": "The coupling is that of one of several orbitals of nearly the same energy, so the carrier's own may differ.", "direct_multiphonon_cross_section_at_300_K_cm²": {"HSE06": 4.2e-15, "DD-r²SCAN": 2.5e-15, "HISS": 3.9e-15, "r²SCAN": 5.2e-15}, "its_range_among_the_hybrids_in_decades": 0.2, "in_HSE06": {"coupling_eV_per_u½Å": 0.025, "coupling_taken_at": "Ni_Zn(+1)", "Sommerfeld_factor_at_300_K": 1.0, "coefficient_at_300_K_cm³_per_s": 3.7e-08, "cross_section_cm²": {"150 K": 6.1e-15, "450 K": 3.2e-15}, "its_activation_energy_near_300_K_eV": -0.02}}, "agreement_between_methods": {"the_level_lies": {"in the gap's lower half": "HSE06, DD-r²SCAN, HISS and r²SCAN"}, "the_lower_barrier_on_the_curves_is": {"the hole's": "HSE06, DD-r²SCAN and HISS", "neither, within 0.05 eV or both too high": "r²SCAN"}, "the_electron's_capture_is": {"inverted": "HSE06, DD-r²SCAN, HISS and r²SCAN"}, "the_hole's_capture_is": {"inverted": "HSE06, DD-r²SCAN and HISS", "not inverted": "r²SCAN"}, "range_of_λ_among_the_hybrids_as_percent_of_its_mean": 14}, "atoms_in_HSE06": {"orbital_that_takes_the_carrier": "By Löwdin's projections at x = 0.5 and one k-point, which can make like atoms differ, it has 68% on Ni1 (mostly d) and 16% on O3 (mostly p), and 1% on the half of the atoms that is furthest from the defect.", "bonds_and_near_distances_that_change_most_Å_from_+1_to_0": ["O3–Ni1 1.861 → 1.989", "O4–Ni1 1.869 → 1.974", "O1–Ni1 1.860 → 1.964", "O2–Ni1 1.860 → 1.964", "O2–Zn2 2.034 → 1.961", "Zn1–O3 2.033 → 1.962"], "columns": "atom | place at x = 0, in Å from the defect's middle | move to x = 1, in Å | moments at x = 0 and 1, in μB | Bader charges likewise", "nearest_atoms": ["Ni1 | 0.00 0.00 0.00 | 0.04 0.03 -0.03 | 2.11 1.76 | 1.56 1.29", "O1 | 0.00 -1.76 -0.59 | -0.02 -0.09 -0.01 | 0.19 0.05 | -1.23 -1.30", "O2 | -1.53 0.88 -0.59 | -0.10 0.03 -0.01 | 0.19 0.05 | -1.24 -1.30", "O3 | 1.53 0.88 -0.59 | 0.15 0.09 -0.04 | 0.19 0.04 | -1.24 -1.31", "O4 | 0.00 0.00 1.87 | -0.01 0.00 0.07 | 0.18 0.05 | -1.24 -1.29", "Zn1 | 3.25 -0.02 0.01 | 0.02 0.02 0.00 | 0.01 0.00 | 1.31 1.31", "Zn2 | -3.25 -0.02 0.01 | 0.01 0.00 0.00 | 0.01 0.00 | 1.31 1.31"]}, "curves_in_HSE06": {"columns": "x | Q in u½Å | the cell's energy in eV above its own minimum, of Ni_Zn(+1) | of Ni_Zn(0). Brackets mark a point that the curve leaves out, as one charge's electrons are changing their state there or before it, and a dash one that wasn't obtained.", "points": ["-1.70 | -2.63 | 2.620 | –", "-1.28 | -1.98 | 1.418 | –", "-0.86 | -1.34 | 0.617 | –", "-0.44 | -0.68 | 0.153 | (1.486)", "0.00 | 0.00 | 0.000 | 0.724", "0.25 | 0.39 | 0.046 | 0.401", "0.50 | 0.78 | 0.178 | 0.175", "0.75 | 1.16 | 0.389 | 0.043", "1.00 | 1.55 | 0.673 | 0.000", "1.45 | 2.25 | (1.302) | 0.132", "1.96 | 3.04 | – | 0.586", "2.51 | 3.89 | – | 1.384", "3.10 | 4.81 | – | 2.581"]}, "host_crystal": {"primitive_cell_Å": ["3.2354 0.0000 0.0000", "-1.6177 2.8020 0.0000", "0.0000 0.0000 5.2115"], "supercell_matrix": [[2, 4, -1], [1, -3, -1], [-4, -3, -1]], "nearest_image_Å": 12.4, "means_over_directions_in_r²SCAN": {"optical_permittivity": 4.36, "static_permittivity": 9.08, "mean_longitudinal_optical_phonon_meV": 70}, "masses_of_one_band_and_valley_in_HSE06": {"electron": {"density_of_states": 0.25, "harmonic_mean": 0.25}, "hole": {"density_of_states": 1.7, "harmonic_mean": 0.7}}}, "notes_on_the_results": {"notes_with_values_in_HSE06_unless_they_name_another_method": ["In r²SCAN the carrier changes its orbital on the defect between the minima. The curves keep to one orbital, so barriers beyond that change are less sure."]}, "run_times": ["HSE06 relaxation and search for lower electronic states in our DFT code, 3 runs (140 atoms): 21 to 45 s each on one H100.", "HSE06 in our DFT code: both charges' relaxations, the points of both curves, and the searches for lower electronic states (140 atoms): 248 s on one H100.", "HSE06 relaxation of the perfect supercell, and band edges in the primitive cell, in our DFT code (140 atoms): 13 s on one H200.", "HSE06 electron–phonon couplings with the band edges in our DFT code (140 atoms): 163 s on one H100.", "DD-r²SCAN in our DFT code: both charges' relaxations, the points of both curves, and the searches for lower electronic states (140 atoms): 331 s on one H100.", "DD-r²SCAN relaxation of the perfect supercell, and band edges in the primitive cell, in our DFT code (140 atoms): 17 s on one H200.", "HISS in our DFT code: both charges' relaxations, the points of both curves, and the searches for lower electronic states (140 atoms): 290 s on one H100.", "HISS relaxation of the perfect supercell, and band edges in the primitive cell, in our DFT code (140 atoms): 26 s on one H200.", "r²SCAN in our DFT code: both charges' relaxations, the points of both curves, and the searches for lower electronic states (140 atoms): 1,588 s on 32 vCPUs (Intel Xeon).", "r²SCAN relaxation of the perfect supercell, and band edges in the primitive cell, in our DFT code (140 atoms): 12 s on 32 vCPUs (AMD EPYC)."]}